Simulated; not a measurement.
{"formula": "Nd4Cu2O7", "space_group": "C2/m", "property": "Bader charges", "method": {"name": "r²SCAN, with Bader's analysis of the density", "program": "our DFT code", "known_error": "In our tests on ten compounds of lanthanides with 4f in the core, our DFT code's charge on the lanthanide was 0.03 to 0.08 e higher than VASP's, and no other element's differed by more."}, "notes": ["Sites are numbered by element in the order of the structure's list, and are given only where an element's atoms differ by 0.05 e or more.", "A Bader charge is not an oxidation state: in a salt it's usually smaller, and in an alloy it also counts how the atoms share the space.", "Our own script averages the atoms' charges, and gives any maximum of the density on a bond between two like atoms of a non-metal or metalloid to those atoms.", "The remaining notes are on the crystal's structure and ground state.", "Nd is calculated as trivalent, with its 4f electrons held in the core, so their moment and levels are left out. Its PAW file is pslibrary's, regenerated with an added f projector that was set by agreement with VASP.", "r²SCAN binds monovalent Cu in oxides too weakly against divalent Cu and the metal, by about 0.1 eV for each Cu atom in our test against measurement. So it makes Cu₂O unstable against CuO and Cu, though the real one is stable.", "r²SCAN puts Cu's and Ag's filled d levels too high, so such a compound's gap is typically 0.8 to 1.5 eV too narrow, and can close."], "structure": {"cell": {"a": 12.765, "b": 3.772, "c": 8.484, "beta": 109.48}, "sites": [["Nd", "4i", 0.3421, 0, 0.6812], ["Nd", "4i", 0.3573, 0, 0.1667], ["Cu", "2a", 0, 0, 0], ["Cu", "2c", 0, 0, 0.5], ["O", "2b", 0, 0.5, 0], ["O", "4i", 0.0093, 0, 0.292], ["O", "4i", 0.2534, 0, 0.8805], ["O", "4i", 0.2747, 0, 0.3846]], "relaxed_in": "r²SCAN", "starting_structure": "a calculated one from the Materials Project"}, "values": {"mean_charges_e": {"Nd": 2.15, "Cu": 0.53, "O": -1.38}, "charges_of_unlike_sites_e": {"Cu1": 0.6, "Cu2": 0.46, "O1": -1.33, "O2": -1.36, "O3": -1.39, "O4": -1.41}, "mean_basin_volumes_Å3": {"Nd": 16.5, "Cu": 16.0, "O": 13.5}}, "ground_state": {"method": "r²SCAN", "program": "our DFT code", "energy_above_hull_meV_per_atom": 38, "magnetic_order_without_4f_moments": "none"}, "run_times": {"this_property": ["Our DFT code, r²SCAN single point with Bader charges (13 atoms, 225 k-points): 32 s on 4 vCPUs (AMD EPYC)."]}}